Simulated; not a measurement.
{"formula": "SrAu3Bi3", "space_group": "P6_3/m", "property": "plasma frequency and Fermi velocity", "method": {"name": "r²SCAN+rVV10", "program": "The DFT code and BoltzTraP2 26.3.1", "known_error": "In our tests on 28 metals, its plasma frequencies missed the measured ones by 13% in the median and were mostly too high, most of all in the magnets Fe and FeSn, at 1.7 and 2.6 times the measured."}, "notes": ["BoltzTraP2 interpolated the bands from 476 irreducible k-points. The sums over the Fermi surface are at 300 K, without spin–orbit coupling. The plasma frequency is Drude's, unscreened. All electrons are taken to have one mean free path λ, which isn't calculated. Correlations that make electrons heavier are left out."], "values": {"plasma_frequency_eV": 1.54, "rms_fermi_velocity_1e5_m_per_s": 3.3, "resistivity_times_mean_free_path_1e-16_ohm_m2": 80.9, "lowest_plasma_frequency_eV": 1.3, "highest_plasma_frequency_eV": 1.93, "resistivity_times_mean_free_path_along_best_axis_1e-16_ohm_m2": 56.8, "resistivity_times_mean_free_path_along_worst_axis_1e-16_ohm_m2": 103}, "structure": {"cell": {"a": 9.49, "c": 4.815}, "sites": [["Sr", "2c", "1/3", "2/3", 0.25], ["Au", "6h", 0.4707, 0.0647, 0.25], ["Bi", "6h", 0.2915, 0.2319, 0.25]], "relaxed_in": "r²SCAN+rVV10", "starting_structure": "a calculated one from the Alexandria database"}, "ground_state": {"method": "r²SCAN+rVV10", "program": "dft", "energy_above_hull_meV_per_atom": 2, "magnetic_order": "none"}, "notes_on_the_results": {"notes": ["The plasma frequency is 1.30 eV in the ab plane and 1.93 along c, with a root mean square of 1.54. On their own k-mesh, these sums have 0.22 states per eV and atom at the Fermi level.", "The resistivity times λ is 103 × 10⁻¹⁶ Ω m² in the ab plane and 56.8 along c, with a harmonic mean of 80.9."]}, "run_times": {"this_property": ["r²SCAN+rVV10 single point with band energies, 7 runs (14 atoms, 200 k-points): from 7 s (bands at 30 k-points) to 45 s (bands at 320 k-points) on 16 vCPUs (AMD EPYC), summing to 3.3 min.", "BoltzTraP2, band interpolation and Boltzmann transport, 4 runs (14 atoms, 5 bands): from 2 s (30 irreducible k-points) to 3 s (476 irreducible k-points) on 4 vCPUs (Intel Xeon), summing to 10 s.", "Together these used 53 vCPU-minutes."]}}